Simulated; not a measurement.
{"formula": "CaNi2Sn3", "space_group": "C2/m", "property": "relaxed structure and formation energy", "method": {"name": "r²SCAN", "program": "dft", "known_error": "On alloys and other crystals with few anions or none in our tests, it missed measured formation enthalpies by 0.05 eV per atom and volumes by 1.5% on average. Its competing phases and elements may have used any of our builds. Put on one zero, their energies agreed within 0.13 meV per atom in nine of ten, but about one magnetic run in fifty ended in another state."}, "notes": ["A learned potential took the relaxation's first steps, and DFT finished it. No distortion of lower symmetry was looked for, except any that an order of spins or orbitals brings, so the crystal may be unstable against one.", "The values with spin–orbit coupling rest on a further run, with no atom moved. All the others leave it out.", "The hull is built from a list of measured and predicted phases of these elements, in the same method. Most of those were relaxed by a learned potential and then loosely by DFT, which in a few left the potential's cell as it was.", "In our tests the cohesive energies of 22 transition metals missed by 0.4 eV per atom on average, and a compound carries its elements' errors in proportion.", "The states at the Fermi level are averaged over about 0.1 eV.", "A label such as Ca1 counts that element's sites, in the structure's order.", "The formation energy is relative to fcc Ca, ferromagnetic fcc Ni and grey Sn.", "Our list of phases has no other structure of this formula, so none was compared.", "r²SCAN puts grey tin, the reference for Sn, about 0.1 eV per atom too far below white tin, the metal (against the real difference in Mehl et al., arXiv:2010.07168). So a metal's formation energy can be about 0.1 eV too high for each Sn atom, as our fit to measured intermetallics also finds, with a wide scatter. That changes its energy above the hull only where elemental Sn is a competing phase."], "structure": {"cell": {"a": 16.94, "b": 4.286, "c": 10.686, "beta": 108.96}, "sites": [["Ca", "2a", 0, 0, 0], ["Ca", "4i", 0.1541, 0, 0.7031], ["Ni", "4i", 0.1971, 0, 0.1167], ["Ni", "4i", 0.3629, 0, 0.5692], ["Ni", "4i", 0.4852, 0, 0.2311], ["Sn", "2d", 0, 0.5, 0.5], ["Sn", "4i", 0.0444, 0, 0.3408], ["Sn", "4i", 0.2274, 0, 0.3797], ["Sn", "4i", 0.3346, 0, 0.062], ["Sn", "4i", 0.3734, 0, 0.8193]], "relaxed_in": "r²SCAN", "before_relaxation": {"source": "a calculated one from the Alexandria database", "space_group": "C2/m", "cell": {"a": 17.139, "b": 4.317, "c": 10.859, "beta": 109.64}, "sites": [["Ca", "2a", 0, 0, 0], ["Ca", "4i", 0.1558, 0, 0.7018], ["Ni", "4i", 0.1967, 0, 0.121], ["Ni", "4i", 0.3646, 0, 0.5687], ["Ni", "4i", 0.4814, 0, 0.2254], ["Sn", "2d", 0, 0.5, 0.5], ["Sn", "4i", 0.0417, 0, 0.3379], ["Sn", "4i", 0.226, 0, 0.3823], ["Sn", "4i", 0.3303, 0, 0.0578], ["Sn", "4i", 0.3754, 0, 0.8195]]}}, "values": {"formation_energy_eV_per_atom": -0.291, "energy_above_hull_meV_per_atom": 105, "cohesive_energy_eV_per_atom": 3.82, "band_gap_eV": 0.0, "states_at_fermi_level_per_eV_per_atom": 0.41, "unenhanced_sommerfeld_coefficient_mJ_per_K2_per_mol_of_atoms": 0.96, "density_g_per_cm3": 6.97, "volume_Å3_per_atom": 20.38, "magnetic_order": "none", "formation_energy_with_spin_orbit_eV_per_atom": -0.29, "band_gap_with_spin_orbit_eV": 0.0, "states_at_fermi_level_with_spin_orbit_per_eV_per_atom": 0.41, "dimensions_of_bonding": 3, "is_polar": false, "nearest_neighbours_Å": {"Ni–Sn": 2.49, "Ca–Ni": 3.16, "Ca–Sn": 3.2}, "neighbours": {"Ca1": "6 Ni (2 at 3.16 and 4 at 3.34 Å) and 10 Sn (4 at 3.20, 2 at 3.47 and 4 at 3.75 Å)", "Ca2": "9 Sn at 3.24 to 3.71 Å and 6 Ni (2 at 3.39, 2 at 3.42 and 2 at 3.55 Å) [2 more Sn at 4.03 to 4.05 Å]", "Ni1": "6 Sn at 2.58 to 2.80 Å and 3 Ca (1 at 3.16 and 2 at 3.39 Å)", "Ni2": "7 Sn at 2.52 to 2.79 Å, 1 Ni at 2.76 Å and 2 Ca at 3.55 Å", "Ni3": "5 Sn at 2.49 to 2.80 Å, 1 Ni at 2.76 Å and 4 Ca (2 at 3.34 and 2 at 3.42 Å)", "Sn1": "4 Ni (2 at 2.66 and 2 at 2.80 Å), 4 Sn at 2.98 Å and 4 Ca at 3.53 Å", "Sn2": "4 Ni (2 at 2.49 and 2 at 2.65 Å), 5 Sn (2 at 2.98, 1 at 2.99 and 2 at 3.32 Å) and 3 Ca (1 at 3.24, 1 at 3.47 and 1 at 3.71 Å)", "Sn3": "4 Ni (1 at 2.52, 1 at 2.69 and 2 at 2.79 Å), 5 Sn (1 at 2.99, 2 at 3.11 and 2 at 3.24 Å) and 2 Ca at 3.25 Å", "Sn4": "4 Ni (1 at 2.58, 1 at 2.60 and 2 at 2.80 Å), 1 Sn at 2.88 Å and 4 Ca (2 at 3.26 and 2 at 3.75 Å) [2 more Sn at 3.48 Å]", "Sn5": "4 Ni (2 at 2.62 and 2 at 2.65 Å), 5 Sn (1 at 2.88, 2 at 3.11 and 2 at 3.32 Å) and 3 Ca (2 at 3.20 and 1 at 3.51 Å)"}, "lowest_mixture_of_other_formulas": [{"formula": "Ni6Sn5", "space_group": "C2/c", "share_of_atoms": 0.611, "formation_energy_eV_per_atom": -0.226, "structure_is_from": "our own calculations"}, {"formula": "CaSn", "space_group": "Cmcm", "share_of_atoms": 0.222, "formation_energy_eV_per_atom": -0.75, "structure_is_from": "the Materials Project"}, {"formula": "CaSn2", "space_group": "R-3m", "share_of_atoms": 0.167, "formation_energy_eV_per_atom": -0.548, "structure_is_by_analogy": true}], "energy_above_that_mixture_meV_per_atom": 105}, "notes_on_the_results": {"notes": ["No lower state came from starting with parallel or opposed spins."]}, "run_times": {"relaxation_and_ground_state": ["The learned potential PET-OMat, first guess at the structure, which DFT may not use (18 atoms): 11 s on 4 vCPUs (AMD EPYC).", "r²SCAN single point (18 atoms, 36 k-points, spin-polarised): 48 s on 4 vCPUs (Intel Xeon).", "r²SCAN single point, 11 runs (18 atoms): from 11 s (108 k-points, light settings) to 41 s (108 k-points, spin-polarised, light settings) on 16 vCPUs, summing to 4.9 min.", "r²SCAN relaxation (18 atoms, 108 k-points, 8 steps): 43 s on 16 vCPUs (Intel Xeon).", "r²SCAN single point with band energies (18 atoms, 120 k-points, bands at 196 k-points): 73 s on 16 vCPUs (Intel Xeon).", "r²SCAN single point with density of states (18 atoms, 60 k-points, 480-point k-mesh for the density of states): 56 s on 16 vCPUs (Intel Xeon).", "r²SCAN+SOC single point with density of states (18 atoms, 60 k-points, 480-point k-mesh for the density of states): 1.8 min on 16 vCPUs (Intel Xeon).", "Together these used 2.6 vCPU-hours."]}}